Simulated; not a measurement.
{"formula": "HfRuAl", "space_group": "Cmcm", "property": "orbital make-up of the electronic states", "method": {"name": "r²SCAN, with Löwdin's projections of the states", "program": "our DFT code", "known_error": "In our tests on 61 crystals, our DFT code and VASP agreed within 0.05 eV on a centre and 1 point on a share nine times in ten, but another choice of orbitals often changes a share by 10 to 60% of itself, and typically moves a centre by 0.1 eV, or by 0.3 for an early metal's d and 0.7 for a metal's p."}, "notes": ["Our DFT code projects the states on free atoms' orbitals, made orthogonal by Löwdin's method, and our own script averages over energy, so counts and shares are approximate.", "A shell's centre is the mean energy of the middle 80% of its filled states, over all its element's atoms, and its marks are the means around their 10% and 90% points. Its count includes its share of the bonds, so a formally empty shell has one too.", "Energies are from the Fermi level, and states are counted down to −12 eV, or −17 for Hf 5d and Al 3p. A shell may have gaps between its marks, so its centre is a mean and needn't be a level. Weight in a distant band can pull a mark far out, and the centre too.", "Densities of states are of both spins, and are converged to about 5%, except beside narrow peaks and in dips. Those at the Fermi level are averaged over about 0.1 eV, so beside a steep edge they take in its tail.", "The rest of the states lies in shells that aren't named, such as most elements' outer s, or in no orbital, as between the atoms. Most metals' empty p shells aren't projected on, so their neighbours' counts and shares take in part of that weight.", "These states are calculated without spin–orbit coupling, which would split Hf 5d."], "values": {"filled_shells": {"Hf 5d": {"electrons_per_atom": 2.9, "centre_eV": -2.27, "lower_mark_eV": -5.0, "upper_mark_eV": -0.4}, "Ru 4d": {"electrons_per_atom": 7.5, "centre_eV": -2.48, "lower_mark_eV": -4.3, "upper_mark_eV": -1.0}, "Al 3p": {"electrons_per_atom": 2.2, "centre_eV": -3.55, "lower_mark_eV": -6.5, "upper_mark_eV": -0.6}}, "states_at_the_fermi_level_per_eV_per_atom": 0.51, "mean_states_per_eV_per_atom_in_ranges_from_the_fermi_level": {"−1.5 to 0 eV": 0.73, "−0.3 to 0 eV": 0.55, "0 to 0.3 eV": 0.48, "0 to 1.5 eV": 0.5}, "shares_at_the_fermi_level_percent": {"Hf 5d": 33, "Ru 4d": 27, "Al 3p": 27, "the rest": 14}, "states_at_the_fermi_level_per_eV_per_atom_of_its_element": {"Hf 5d": 0.5, "Ru 4d": 0.41, "Al 3p": 0.4}}, "structure": {"cell": {"a": 4.096, "b": 9.245, "c": 5.323}, "sites": [["Hf", "4c", 0, 0.2862, 0.25], ["Ru", "4c", 0, 0.5908, 0.25], ["Al", "4a", 0, 0, 0]], "relaxed_in": "r²SCAN", "starting_structure": "a calculated one from the Alexandria database"}, "ground_state": {"method": "r²SCAN", "program": "our DFT code", "energy_above_hull_meV_per_atom": 76, "magnetic_order": "none"}, "notes_on_the_results": {"notes": ["Within 1.5 eV of the Fermi level the density of states, per eV and atom and averaged over about 0.1 eV, is highest (1.01) at the lower end of that range. Within 1.5 eV of the Fermi level it is lowest (0.39) at +0.55 eV."]}, "run_times": {"this_property": ["Our DFT code, r²SCAN single point with density of states (6 atoms, 700 k-points, 4,212-point k-mesh for the density of states): 20 s on 16 vCPUs (AMD EPYC)."]}}